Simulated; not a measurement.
{"formula": "Mg5RhPt4", "space_group": "P4/mmm", "property": "relaxed structure and formation energy", "method": {"name": "r²SCAN", "program": "our DFT code", "known_error": "On alloys and other crystals with few anions or none in our tests, it missed measured formation enthalpies by 0.05 eV per atom and volumes by 1.5% on average. Its competing phases and elements may have used any of our builds. Put on one zero, their energies agreed within 0.13 meV per atom in nine of ten, but about one magnetic run in fifty ended in another state."}, "notes": ["A learned potential took the relaxation's first steps, and DFT finished it. No distortion of lower symmetry was looked for, except any that an order of spins or orbitals brings, so the crystal may be unstable against one.", "The values with spin–orbit coupling rest on a further run, with no atom moved. All the others leave it out. In our tests on six compounds, our DFT code and VASP differed by 0.01 eV per atom on average in the coupling's effect on the formation energy.", "The hull is built from a list of measured and predicted phases of these elements, in the same method. Most of those were relaxed by a learned potential and then loosely by DFT, which in a few left the potential's cell as it was.", "In our tests the cohesive energies of 22 transition metals missed by 0.4 eV per atom on average, and a compound carries its elements' errors in proportion.", "The states at the Fermi level are averaged over about 0.1 eV.", "A label such as Mg1 counts that element's sites, in the structure's order.", "The formation energy is relative to hcp Mg, fcc Rh and fcc Pt.", "Our list of phases has no other structure of this formula, so none was compared."], "caution": "Some of these results are doubtful; see the notes after them.", "structure": {"cell": {"a": 3.156, "c": 15.314}, "sites": [["Mg", "1a", 0, 0, 0], ["Mg", "2g", 0, 0, 0.2016], ["Mg", "2g", 0, 0, 0.4039], ["Rh", "1d", 0.5, 0.5, 0.5], ["Pt", "2h", 0.5, 0.5, 0.1005], ["Pt", "2h", 0.5, 0.5, 0.3017]], "relaxed_in": "r²SCAN", "before_relaxation": {"source": "a calculated one from the Alexandria database", "space_group": "P4/mmm", "cell": {"a": 3.202, "c": 15.322}, "sites": [["Mg", "1a", 0, 0, 0], ["Mg", "2g", 0, 0, 0.2007], ["Mg", "2g", 0, 0, 0.4036], ["Rh", "1d", 0.5, 0.5, 0.5], ["Pt", "2h", 0.5, 0.5, 0.1001], ["Pt", "2h", 0.5, 0.5, 0.3009]]}}, "values": {"formation_energy_eV_per_atom": -0.82, "energy_above_hull_meV_per_atom": 25, "cohesive_energy_eV_per_atom": 4.49, "band_gap_eV": 0.0, "states_at_fermi_level_per_eV_per_atom": 0.3, "unenhanced_sommerfeld_coefficient_mJ_per_K2_per_mol_of_atoms": 0.7, "density_g_per_cm3": 10.94, "volume_Å3_per_atom": 15.25, "magnetic_order": "none", "formation_energy_with_spin_orbit_eV_per_atom": -0.786, "band_gap_with_spin_orbit_eV": 0.0, "states_at_fermi_level_with_spin_orbit_per_eV_per_atom": 0.3, "dimensions_of_bonding": 3, "is_polar": false, "nearest_neighbours_Å": {"Mg–Rh": 2.67, "Mg–Pt": 2.71}, "neighbours": {"Mg1": "8 Pt at 2.71 Å and 6 Mg (2 at 3.09 and 4 at 3.16 Å)", "Mg2": "8 Pt (4 at 2.71 and 4 at 2.72 Å) and 6 Mg (1 at 3.09, 1 at 3.10 and 4 at 3.16 Å)", "Mg3": "4 Rh at 2.67 Å, 4 Pt at 2.73 Å and 6 Mg (1 at 2.94, 1 at 3.10 and 4 at 3.16 Å)", "Rh": "8 Mg at 2.67 Å and 2 Pt at 3.04 Å", "Pt1": "8 Mg (4 at 2.71 and 4 at 2.72 Å) and 6 Pt (2 at 3.08 and 4 at 3.16 Å)", "Pt2": "8 Mg (4 at 2.71 and 4 at 2.73 Å), 1 Rh at 3.04 Å and 5 Pt (1 at 3.08 and 4 at 3.16 Å)"}, "shortest_distances_of_other_pairs_Å": {"Rh–Rh": 3.16}, "lowest_mixture_of_other_formulas": [{"formula": "Mg3RhPt2", "space_group": "P-3m1", "share_of_atoms": 0.6, "formation_energy_eV_per_atom": -0.799, "structure_is_by_analogy": true}, {"formula": "MgPt", "space_group": "P4/mmm", "share_of_atoms": 0.4, "formation_energy_eV_per_atom": -0.912, "structure_is_by_analogy": true}], "energy_above_that_mixture_meV_per_atom": 25}, "notes_on_the_results": {"notes": ["In a separate calculation of its elastic constants at 0 K, a strain lowered the structure's energy, so it came out mechanically unstable. These values are for it undistorted.", "No lower state came from starting with parallel spins."]}, "run_times": {"relaxation_and_ground_state": ["The learned potential PET-MAD, first guess at the structure, which DFT may not use (10 atoms): 13 s on 4 vCPUs (AMD EPYC).", "Our DFT code, r²SCAN single point, 5 runs (10 atoms): from 12 s (50 k-points, spin-polarised) to 21 s (576 k-points) on 4 vCPUs (AMD EPYC), summing to 85 s.", "Our DFT code, r²SCAN relaxation, 2 runs (10 atoms, 5 steps): 11 s (288 k-points) and 12 s (576 k-points) on 16 vCPUs (AMD EPYC).", "Our DFT code, r²SCAN single point with band energies (10 atoms, 324 k-points, bands at 162 k-points): 7 s on 16 vCPUs (AMD EPYC).", "Our DFT code, r²SCAN single point with density of states (10 atoms, 162 k-points, 1,296-point k-mesh for the density of states): 21 s on 4 vCPUs (AMD EPYC).", "Our DFT code, r²SCAN+SOC single point with density of states (10 atoms, 162 k-points, 1,296-point k-mesh for the density of states): 13 s on 16 vCPUs (AMD EPYC).", "Together these used 19 vCPU-minutes."]}}